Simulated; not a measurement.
{"formula": "AgP15", "space_group": "P-1", "property": "Bader charges", "method": {"name": "r²SCAN+rVV10, with Bader's analysis of the density", "program": "our DFT code", "known_error": "In our tests on over 100 crystals, our DFT code's and VASP's mean charges of an element differed by 0.01 e in the median, and by about 0.3 e at most, in perchlorates, where our DFT code's match a calculation with all the electrons."}, "notes": ["Sites are numbered by element in the order of the structure's list, and are given only where an element's atoms differ by 0.05 e or more.", "A Bader charge is not an oxidation state: in a salt it's usually smaller, and in an alloy it also counts how the atoms share the space.", "Our own script averages the atoms' charges, and gives any maximum of the density on a bond between two like atoms of a non-metal or metalloid to those atoms.", "The remaining notes are on the crystal's structure and ground state.", "A crystal with this formula and space group has been made, but this one began from another, predicted structure, and needn't have the same arrangement of atoms.", "The gap in r²SCAN+rVV10 is typically 20 to 30% too narrow, by our tests."], "caution": "The crystal's structure or ground state is in some doubt; see the notes after the results.", "structure": {"cell": {"a": 6.986, "b": 8.995, "c": 11.191, "alpha": 100.17, "beta": 99.13, "gamma": 106.04}, "sites": [["Ag", "2i", 0.1679, 0.2753, 0.5007], ["P", "2i", 0.0568, 0.4526, 0.2276], ["P", "2i", 0.0398, 0.8372, 0.3475], ["P", "2i", 0.1099, 0.2362, 0.8539], ["P", "2i", 0.1206, 0.6518, 0.6434], ["P", "2i", 0.1682, 0.8271, 0.0722], ["P", "2i", 0.1813, 0.4949, 0.9027], ["P", "2i", 0.1966, 0.0772, 0.1479], ["P", "2i", 0.2447, 0.6856, 0.3464], ["P", "2i", 0.2684, 0.0797, 0.3506], ["P", "2i", 0.2797, 0.8824, 0.7757], ["P", "2i", 0.3668, 0.5487, 0.6286], ["P", "2i", 0.4112, 0.7758, 0.2101], ["P", "2i", 0.4591, 0.5674, 0.8263], ["P", "2i", 0.4489, -0.0021, 0.651], ["P", "2i", 0.4857, 0.1769, 0.095]], "relaxed_in": "r²SCAN+rVV10", "starting_structure": "a calculated one from the Alexandria database"}, "values": {"mean_charges_e": {"Ag": 0.26, "P": -0.02}, "charges_of_unlike_sites_e": {"P1": -0.01, "P2": -0.05, "P3": 0.02, "P4": -0.07, "P5": 0.01, "P6": -0.03, "P7": 0.02, "P8": 0.0, "P9": -0.02, "P10": -0.01, "P11": -0.13, "P12": 0.02, "P13": 0.01, "P14": -0.01, "P15": -0.02}, "mean_basin_volumes_Å3": {"Ag": 22.0, "P": 20.2}}, "ground_state": {"method": "r²SCAN+rVV10", "program": "our DFT code", "energy_above_hull_meV_per_atom": 6, "magnetic_order": "none"}, "notes_on_the_results": {"notes": ["The remaining notes are on the crystal's structure and ground state.", "The crystal's relaxation moved far from the starting structure."]}, "run_times": {"this_property": ["Our DFT code, r²SCAN+rVV10 single point with Bader charges (32 atoms, 72 k-points): 33 s on 16 vCPUs (AMD EPYC)."]}}